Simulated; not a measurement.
{"formula": "Mn3V2O8", "space_group": "I-4", "property": "electric field gradients and quadrupole couplings", "method": {"name": "r²SCAN+U (U = 1.7 eV on Mn and 1 eV on V)", "program": "dft", "known_error": "In our tests on 74 crystals, none a known magnet or with a U, 83 quadrupole couplings lay typically 10% from the measured ones, but small ones can be far off, and in four salts with nearly degenerate d orbitals Fe's Mössbauer splittings were mostly 1.6 to 3 times too large."}, "notes": ["The gradients are for atoms at rest. Vzz is the tensor's principal value of largest size. A coupling is the size of eQVzz/h, for the isotope's tabulated quadrupole moment Q (Stone, IAEA, INDC(NDS)-0833, 2021). A site's number counts its element's sites in the structure's order.", "The gradients are those of the magnetic state, whose order, uneven filling of the orbitals or slight distortion can give a site a gradient or an asymmetry that the structure's symmetry forbids. Where it makes a site's atoms differ, the largest is given. An NQR line leaves out the hyperfine field of that order, which would split it.", "The remaining notes are on the crystal's structure and ground state.", "In our tests on oxides of divalent Mn or Ni, the gap in r²SCAN with a U was mostly too narrow, by up to 1.8 eV.", "r²SCAN+U can choose the wrong magnetic order, or give one to a crystal that really has none."], "caution": "Some of these results are doubtful; see the notes after them.", "structure": {"cell": {"a": 7.005, "c": 19.534}, "sites": [["Mn", "2a", 0, 0, 0], ["Mn", "4e", 0, 0, 0.2726], ["Mn", "4f", 0, 0.5, 0.0246], ["Mn", "8g", 0.2396, 0.245, 0.3733], ["V", "2b", 0, 0, 0.5], ["V", "2c", 0, 0.5, 0.25], ["V", "8g", 0.1504, 0.7529, 0.8759], ["O", "8g", 0.0034, 0.2764, 0.9476], ["O", "8g", 0.0035, 0.199, 0.811], ["O", "8g", 0.043, 0.2727, 0.1009], ["O", "8g", 0.0514, 0.2251, 0.6449], ["O", "8g", 0.0471, 0.2943, 0.2948], ["O", "8g", 0.0536, 0.2047, 0.4553]], "relaxed_in": "r²SCAN+U (U = 1.7 eV on Mn and 1 eV on V)", "starting_structure": "a calculated one from the Materials Project"}, "values": {"sites": {"Mn1": {"Vzz_1e21_V_per_m2": 3.31, "asymmetry": 0.0, "isotope": "55Mn", "quadrupole_coupling_size_MHz": 26.4, "highest_NQR_line_MHz": 7.92}, "Mn2": {"Vzz_1e21_V_per_m2": 2.02, "asymmetry": 0.81, "isotope": "55Mn", "quadrupole_coupling_size_MHz": 16.1, "highest_NQR_line_MHz": 4.39}, "Mn3": {"Vzz_1e21_V_per_m2": -1.64, "asymmetry": 0.16, "isotope": "55Mn", "quadrupole_coupling_size_MHz": 13.1, "highest_NQR_line_MHz": 3.9}, "Mn4": {"Vzz_1e21_V_per_m2": -1.13, "asymmetry": 0.76, "isotope": "55Mn", "quadrupole_coupling_size_MHz": 9.0, "highest_NQR_line_MHz": 2.48}, "V1": {"Vzz_1e21_V_per_m2": 5.94, "asymmetry": 0.0, "Vzz_axis": "along c", "isotope": "51V", "quadrupole_coupling_size_MHz": 7.47, "highest_NQR_line_MHz": 1.6}, "V2": {"Vzz_1e21_V_per_m2": 5.98, "asymmetry": 0.0, "Vzz_axis": "along c", "isotope": "51V", "quadrupole_coupling_size_MHz": 7.52, "highest_NQR_line_MHz": 1.61}, "V3": {"Vzz_1e21_V_per_m2": -6.05, "asymmetry": 0.82, "Vzz_axis": "at 89° to its shortest bond (to O)", "isotope": "51V", "quadrupole_coupling_size_MHz": 7.6, "highest_NQR_line_MHz": 1.51}, "O1": {"Vzz_1e21_V_per_m2": 2.29, "asymmetry": 0.67, "isotope": "17O", "quadrupole_coupling_size_MHz": 1.41, "highest_NQR_line_MHz": 0.395}, "O2": {"Vzz_1e21_V_per_m2": -4.26, "asymmetry": 0.32, "isotope": "17O", "quadrupole_coupling_size_MHz": 2.64, "highest_NQR_line_MHz": 0.776}, "O3": {"Vzz_1e21_V_per_m2": 2.69, "asymmetry": 0.51, "isotope": "17O", "quadrupole_coupling_size_MHz": 1.66, "highest_NQR_line_MHz": 0.476}, "O4": {"Vzz_1e21_V_per_m2": -4.04, "asymmetry": 0.55, "isotope": "17O", "quadrupole_coupling_size_MHz": 2.5, "highest_NQR_line_MHz": 0.712}, "O5": {"Vzz_1e21_V_per_m2": -3.19, "asymmetry": 0.98, "isotope": "17O", "quadrupole_coupling_size_MHz": 1.97, "highest_NQR_line_MHz": 0.523}, "O6": {"Vzz_1e21_V_per_m2": -3.2, "asymmetry": 0.92, "isotope": "17O", "quadrupole_coupling_size_MHz": 1.98, "highest_NQR_line_MHz": 0.53}}}, "ground_state": {"method": "r²SCAN+U", "program": "dft", "energy_above_hull_meV_per_atom": 14, "magnetic_order": "ferrimagnetic"}, "notes_on_the_results": {"notes": ["By Löwdin's projections, V1's d orbitals hold 3.23 electrons, and dxy + dx²−y² − (dxz + dyz)/2 − dz² is +0.06, with z along the axis of Vzz; V2's d orbitals hold 3.23 electrons, and dxy + dx²−y² − (dxz + dyz)/2 − dz² is +0.07, with z along the axis of Vzz; V3's d orbitals hold 3.25 electrons, and dxy + dx²−y² − (dxz + dyz)/2 − dz² is −0.10, with z along the axis of Vzz. These counts move charge from anions to cations, so they compare only between sites with like neighbours, and to about 0.03 electron. A positive imbalance makes Vzz more positive, but uneven p orbitals, which aren't counted, often outweigh it.", "Where the asymmetry is near 1, Vzz's sign and axis say little.", "The remaining notes are on the crystal's structure and ground state.", "The crystal lies 14 meV per atom above another structure of this formula, a measured one (COD 1563129) in space group Cmce."]}, "run_times": {"this_property": ["r²SCAN+U single point with electric field gradients (39 atoms, 100 k-points, spin-polarised): 3.1 min on 16 vCPUs (Intel Xeon).", "r²SCAN+U single point (39 atoms, 100 k-points, spin-polarised): 70 s on 16 vCPUs (AMD EPYC).", "Together these used 69 vCPU-minutes."]}}